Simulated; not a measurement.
{"formula": "Lu3SnC", "space_group": "Pm-3m", "property": "relaxed structure and formation energy", "method": {"name": "r²SCAN", "program": "dft", "known_error": "On alloys and other crystals with few anions or none in our tests, it missed measured formation enthalpies by 0.05 eV per atom and volumes by 1.5% on average. Its competing phases and elements may have used one too. Put on one zero, their energies agreed within 0.13 meV per atom in nine of ten, but about one magnetic run in fifty ended in another state."}, "notes": ["A learned potential took the relaxation's first steps, and DFT finished it. No distortion of lower symmetry was looked for, except any that an order of spins or orbitals brings, so the crystal may be unstable against one.", "The values with spin–orbit coupling rest on a further run, with no atom moved. All the others leave it out.", "The hull is built from a list of measured and predicted phases of these elements, in the same method. Most of those were relaxed by a learned potential and then loosely by DFT, which in a few left the potential's cell as it was.", "The states at the Fermi level are averaged over about 0.1 eV.", "Our list of phases has no other structure of this formula, so none was compared.", "r²SCAN puts grey tin, the reference for Sn, about 0.1 eV per atom too far below white tin, the metal (against the real difference in Mehl et al., arXiv:2010.07168). So a metal's formation energy can be about 0.1 eV too high for each Sn atom, as our fit to measured intermetallics also finds, with a wide scatter. That changes its energy above the hull only where elemental Sn is a competing phase."], "structure": {"cell": {"a": 4.726}, "sites": [["Lu", "3c", 0, 0.5, 0.5], ["Sn", "1a", 0, 0, 0], ["C", "1b", 0.5, 0.5, 0.5]], "relaxed_in": "r²SCAN", "before_relaxation": {"source": "a calculated one from the Materials Project", "space_group": "Pm-3m", "cell": {"a": 4.728}, "sites": [["Lu", "3c", 0, 0.5, 0.5], ["Sn", "1a", 0, 0, 0], ["C", "1b", 0.5, 0.5, 0.5]]}}, "values": {"formation_energy_eV_per_atom": -0.768, "energy_above_hull_meV_per_atom": 0, "cohesive_energy_eV_per_atom": 5.54, "band_gap_eV": 0.0, "states_at_fermi_level_per_eV_per_atom": 0.4, "unenhanced_sommerfeld_coefficient_mJ_per_K2_per_mol_of_atoms": 0.95, "density_g_per_cm3": 10.31, "volume_Å3_per_atom": 21.12, "magnetic_order": "none", "formation_energy_with_spin_orbit_eV_per_atom": -0.772, "band_gap_with_spin_orbit_eV": 0.0, "states_at_fermi_level_with_spin_orbit_per_eV_per_atom": 0.41, "dimensions_of_bonding": 3, "is_polar": false, "nearest_neighbours_Å": {"Lu–C": 2.36, "Lu–Sn": 3.34}, "neighbours": {"Lu": "2 C at 2.36 Å (180° apart), 8 Lu at 3.34 Å and 4 Sn at 3.34 Å", "Sn": "12 Lu at 3.34 Å [cuboctahedron]", "C": "6 Lu at 2.36 Å [CLu₆ octahedron]"}, "lowest_mixture_of_other_formulas": [{"formula": "Lu5Sn3C", "space_group": "P6_3/mcm", "share_of_atoms": 0.6, "formation_energy_eV_per_atom": -0.747, "structure_is_by_analogy": true}, {"formula": "Lu2C", "space_group": "R-3m", "share_of_atoms": 0.4, "formation_energy_eV_per_atom": -0.482, "structure_is_from": "the Materials Project"}], "energy_above_that_mixture_meV_per_atom": -127}, "notes_on_the_results": {"notes": ["The formation energy is relative to hcp Lu (ferromagnetic in r²SCAN, unlike the real metal; the moments lower it by about 25 meV per atom), grey Sn and graphite.", "The relaxed crystal is itself among the listed phases, one from the Materials Project, and the Materials Project or the COD lists a sample in its space group.", "No lower state came from starting with parallel spins."]}, "run_times": {"relaxation_and_ground_state": ["r²SCAN single point, 5 runs (5 atoms): from 7 s (500 k-points, light settings) to 10 s (500 k-points, spin-polarised, light settings) on 4 vCPUs (AMD EPYC), summing to 43 s.", "r²SCAN relaxation (5 atoms, 500 k-points, 4 steps): 11 s on 4 vCPUs (AMD EPYC).", "r²SCAN single point with band energies (5 atoms, 500 k-points, bands at 85 k-points): 10 s on 4 vCPUs (AMD EPYC).", "r²SCAN single point with density of states (5 atoms, 256 k-points, 2,048-point k-mesh for the density of states): 9 s on 4 vCPUs (AMD EPYC).", "r²SCAN+SOC single point with density of states (5 atoms, 256 k-points, 2,048-point k-mesh for the density of states): 9 s on 16 vCPUs (AMD EPYC).", "Together these used 7.3 vCPU-minutes."]}}